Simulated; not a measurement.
{"formula": "NiPt3", "space_group": "Pnma", "property": "orbital make-up of the electronic states", "method": {"name": "r²SCAN, with Löwdin's projections of the states", "program": "our DFT code", "known_error": "In our tests on 61 crystals, our DFT code and VASP agreed within 0.05 eV on a centre and 1 point on a share nine times in ten, but another choice of orbitals often changes a share by 10 to 60% of itself, and typically moves a centre by 0.1 eV, or by 0.3 for an early metal's d and 0.7 for a metal's p."}, "notes": ["Our DFT code projects the states on free atoms' orbitals, made orthogonal by Löwdin's method, and our own script averages over energy, so counts and shares are approximate.", "A shell's centre is the mean energy of the middle 80% of its filled states, over all its element's atoms, and its marks are the means around their 10% and 90% points. Its count includes its share of the bonds, so a formally empty shell has one too.", "Energies are from the Fermi level, and states are counted down to −12 eV. A shell may have gaps between its marks, so its centre is a mean and needn't be a level. Weight in a distant band can pull a mark far out, and the centre too.", "Densities of states are of both spins, and are converged to about 5%, except beside narrow peaks and in dips. Those at the Fermi level are averaged over about 0.1 eV, so beside a steep edge they take in its tail.", "The rest of the states lies in shells that aren't named, such as most elements' outer s, or in no orbital, as between the atoms. Most metals' empty p shells aren't projected on, so their neighbours' counts and shares take in part of that weight.", "These states are calculated without spin–orbit coupling, which would split Pt 5d.", "The remaining notes are on the crystal's structure and ground state.", "r²SCAN can give a metal moments that are too large, or that the real one lacks, and can choose the wrong order."], "structure": {"cell": {"a": 4.74, "b": 8.988, "c": 5.428}, "sites": [["Ni", "4c", 0.0926, 0.25, 0.1147], ["Pt", "4c", 0.082, 0.25, 0.6097], ["Pt", "8d", 0.2461, 0.5029, 0.8714]], "relaxed_in": "r²SCAN", "starting_structure": "a calculated one from the Alexandria database"}, "values": {"filled_shells": {"Ni 3d": {"electrons_per_atom": 8.7, "centre_eV": -2.24, "lower_mark_eV": -4.3, "upper_mark_eV": -0.6}, "Pt 5d": {"electrons_per_atom": 9.0, "centre_eV": -3.54, "lower_mark_eV": -6.2, "upper_mark_eV": -0.8}}, "states_at_the_fermi_level_per_eV_per_atom": 0.95, "mean_states_per_eV_per_atom_in_ranges_from_the_fermi_level": {"−1.5 to 0 eV": 1.41, "−0.3 to 0 eV": 1.02, "0 to 0.3 eV": 0.92, "0 to 1.5 eV": 0.61}, "shares_at_the_fermi_level_percent": {"Pt 5d": 65, "Ni 3d": 27, "the rest": 7}, "states_at_the_fermi_level_per_eV_per_atom_of_its_element": {"Ni 3d": 1.04, "Pt 5d": 0.83}}, "ground_state": {"method": "r²SCAN", "program": "our DFT code", "energy_above_hull_meV_per_atom": 56, "magnetic_order": "ferromagnetic"}, "notes_on_the_results": {"notes": ["Within 1.5 eV of the Fermi level the density of states, per eV and atom and averaged over about 0.1 eV, is highest (1.72) at −1.05 eV. Within 1.5 eV of the Fermi level it is lowest (0.29) at the upper end of that range.", "The remaining notes are on the crystal's structure and ground state.", "Another structure of this formula, one built by analogy with a form of CoPt₃, in space group R-3m, lies 53 meV per atom below the crystal."]}, "run_times": {"this_property": ["Our DFT code, r²SCAN single point with density of states (16 atoms, 224 k-points, 1,344-point k-mesh for the density of states, spin-polarised): 2.8 min on 16 vCPUs (AMD EPYC)."]}}